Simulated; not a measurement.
{"material": "amorphous Al₀.₅Ti₀.₅O₁.₅N₀.₁₇ on 3C-SiC", "family": "amorphous insulators on silicon, germanium and other cubic channels", "design": {"channel": "3C-SiC", "host": "Ti", "guest": "Al", "share": 0.5, "nitrogen": 0.1}, "what": "one periodic stack of amorphous Al₀.₅Ti₀.₅O₁.₅N₀.₁₇ and 3C-SiC(001), with two interfaces", "formula": "Al17Ti17C60N7O69Si70", "method": "A stack is periodic, with two abrupt interfaces on 3C-SiC(001), and has no native oxide, interlayer, hydrogen or fixed charge. Both of the channel's faces end in Si. The insulator has just enough extra anions to take the electrons of the faces' cut bonds. The insulator was melted and quenched between the faces by the learned potential PET-MAD, with every mass set to 25 u, under restraints that keep the channel whole, its back bonds free of anions, the anions apart and the film unpolarised. Then r²SCAN relaxed it for up to about eight steps at one k-point, with the channel's inner planes held, and lined up the two sides by the potentials at their atoms. The insulator's edges are medians over 6 cells of the glass alone, which PET-MAD quenched and r²SCAN relaxed. They are from PBE0 with 1/ε∞ of exact exchange, in one snapshot of PET-MAD's zero-point and 300 K vibrations. The channel's edges are HSE06's at r²SCAN's lattice, with the valence edge raised as spin–orbit coupling raises r²SCAN's. The code is our DFT code, but for the channel's lattice and spin–orbit shift and the glass's ε∞, which are VASP's.", "check_against_measurements": {"summary": "This method failed its check, against internal photoemission from one group on 12 channels and photoemission from seven groups on silicon. Between channels, a change in the insulator's conduction edge over the channel's valence edge was 0.68 eV off (root mean square), where 0.5 was allowed and predicting no change gives 0.70. A change of insulator was 0.69 eV off for electrons, against 0.64, and 0.87 for holes, against 0.92. Without silica, both were about twice as far off as predicting no change. Against internal photoemission, the conduction edges of insulators other than silica lay 0.5 eV too low on silicon, on average, and 0.5 eV too high on germanium. Barriers for holes were 0.7 eV too high on average, and Al₂O₃'s and HfO₂'s on silicon 0.9 to 2.3 eV too high. Nine of the alloy channels weren't compared, SiGe among them. The channel's gap, which the barrier for electrons subtracts, is unchecked, as are the density, the permittivity and the bonds.", "properties": {}}, "caveats": ["The potential feels no long-range field, and it sets where the ions near the interface end up, and so the interface's dipole. Melting eight pairs again in r²SCAN moved their mean barriers by up to 0.7 eV, and the standard errors leave that out.", "A stack has a gap if r²SCAN gives it over 0.3 eV at its one k-point. The others are averaged in, and the mean is unsound if they are the majority.", "By our own rule, a cell is partly crystallised if its cations' strongest Bragg peak is over half a perfect crystal's. Glassy ones have 0.15 to 0.4 of it, and some lie between.", "The hybrid's gaps of these glasses can miss those of real films by about 2 eV either way. Silica's is 9.9 eV against a measured 8.9 (Afanas'ev and Stesmans, 2000)."], "this_stack": {"electron_barrier_ev": 0.642, "hole_barrier_ev": 2.007, "r2scan_gap_at_one_k_point_ev": 0.641}, "mean_of_all_stacks": {"electron_barrier_ev": 0.93, "hole_barrier_ev": 1.72, "percent_with_a_gap": 100.0}, "partly_crystallised": false, "strongest_bragg_peak_of_the_cations": 0.256, "mean_atom_of_the_channel_faces": {"bonds_to_insulator_anions": 2.05, "bonds_to_insulator_cations": 0.0, "bonds_along_the_face": 0.0, "share_with_under_four_bonds": 0.0}, "largest_force_left_ev_angstrom": 0.159, "quench_ps": 14.7, "structure_from_learned_potential": {"lattice_angstrom": [[8.708, 4.354, 0.0], [-4.354, 8.708, 0.0], [0.0, 0.0, 29.678]], "sites_fractional": [["Si", 0.9961, 0.0237, 0.4436], ["Si", 0.2947, 0.0979, 0.4375], ["Si", 0.2132, 0.409, 0.4365], ["Si", 0.4998, 0.4997, 0.4381], ["Si", 0.4282, 0.8041, 0.4431], ["Si", 0.7089, 0.9016, 0.436], ["Si", 0.5828, 0.1898, 0.4439], ["Si", 0.9387, 0.2949, 0.442], ["Si", 0.7842, 0.5934, 0.4377], ["Si", 0.0646, 0.7069, 0.4474], ["C", 0.2512, 0.2521, 0.4018], ["C", 0.3523, 0.9444, 0.4048], ["C", 0.4532, 0.6531, 0.4037], ["C", 0.5504, 0.3448, 0.4051], ["C", 0.6513, 0.053, 0.4031], ["C", 0.7497, 0.7477, 0.4015], ["C", 0.8495, 0.4408, 0.4066], ["C", 0.9556, 0.154, 0.3998], ["C", 0.0433, 0.856, 0.4074], ["C", 0.1497, 0.5643, 0.4064], ["Si", 0.1031, 0.2008, 0.3649], ["Si", 0.1978, 0.8969, 0.369], ["Si", 0.2996, 0.6065, 0.3679], ["Si", 0.4022, 0.2996, 0.3664], ["Si", 0.5006, 0.9994, 0.3667], ["Si", 0.5997, 0.7002, 0.3656], ["Si", 0.7007, 0.3943, 0.3681], ["Si", 0.8012, 0.1034, 0.3665], ["Si", 0.9016, 0.8013, 0.367], ["Si", 0.0003, 0.5016, 0.3683], ["C", 0.15, 0.05, 0.3301], ["C", 0.45, 0.15, 0.3301], ["C", 0.35, 0.45, 0.3301], ["C", 0.65, 0.55, 0.3301], ["C", 0.55, 0.85, 0.3301], ["C", 0.85, 0.95, 0.3301], ["C", 0.75, 0.25, 0.3301], ["C", 0.05, 0.35, 0.3301], ["C", 0.95, 0.65, 0.3301], ["C", 0.25, 0.75, 0.3301], ["Si", 0.0, 0.0, 0.2934], ["Si", 0.3, 0.1, 0.2934], ["Si", 0.2, 0.4, 0.2934], ["Si", 0.5, 0.5, 0.2934], ["Si", 0.4, 0.8, 0.2934], ["Si", 0.7, 0.9, 0.2934], ["Si", 0.6, 0.2, 0.2934], ["Si", 0.9, 0.3, 0.2934], ["Si", 0.8, 0.6, 0.2934], ["Si", 0.1, 0.7, 0.2934], ["C", 0.25, 0.25, 0.2567], ["C", 0.35, 0.95, 0.2567], ["C", 0.45, 0.65, 0.2567], ["C", 0.55, 0.35, 0.2567], ["C", 0.65, 0.05, 0.2567], ["C", 0.75, 0.75, 0.2567], ["C", 0.85, 0.45, 0.2567], ["C", 0.95, 0.15, 0.2567], ["C", 0.05, 0.85, 0.2567], ["C", 0.15, 0.55, 0.2567], ["Si", 0.1, 0.2, 0.2201], ["Si", 0.2, 0.9, 0.2201], ["Si", 0.3, 0.6, 0.2201], ["Si", 0.4, 0.3, 0.2201], ["Si", 0.5, 1.0, 0.2201], ["Si", 0.6, 0.7, 0.2201], ["Si", 0.7, 0.4, 0.2201], ["Si", 0.8, 0.1, 0.2201], ["Si", 0.9, 0.8, 0.2201], ["Si", 1.0, 0.5, 0.2201], ["C", 0.15, 0.05, 0.1834], ["C", 0.45, 0.15, 0.1834], ["C", 0.35, 0.45, 0.1834], ["C", 0.65, 0.55, 0.1834], ["C", 0.55, 0.85, 0.1834], ["C", 0.85, 0.95, 0.1834], ["C", 0.75, 0.25, 0.1834], ["C", 0.05, 0.35, 0.1834], ["C", 0.95, 0.65, 0.1834], ["C", 0.25, 0.75, 0.1834], ["Si", 0.0, 0.0, 0.1467], ["Si", 0.3, 0.1, 0.1467], ["Si", 0.2, 0.4, 0.1467], ["Si", 0.5, 0.5, 0.1467], ["Si", 0.4, 0.8, 0.1467], ["Si", 0.7, 0.9, 0.1467], ["Si", 0.6, 0.2, 0.1467], ["Si", 0.9, 0.3, 0.1467], ["Si", 0.8, 0.6, 0.1467], ["Si", 0.1, 0.7, 0.1467], ["C", 0.25, 0.25, 0.11], ["C", 0.35, 0.95, 0.11], ["C", 0.45, 0.65, 0.11], ["C", 0.55, 0.35, 0.11], ["C", 0.65, 0.05, 0.11], ["C", 0.75, 0.75, 0.11], ["C", 0.85, 0.45, 0.11], ["C", 0.95, 0.15, 0.11], ["C", 0.05, 0.85, 0.11], ["C", 0.15, 0.55, 0.11], ["Si", 0.0993, 0.1979, 0.0732], ["Si", 0.1988, 0.9015, 0.0727], ["Si", 0.2975, 0.6046, 0.074], ["Si", 0.3989, 0.3023, 0.0734], ["Si", 0.5021, 0.0019, 0.0717], ["Si", 0.6008, 0.7027, 0.0741], ["Si", 0.6986, 0.3978, 0.0733], ["Si", 0.7968, 0.0951, 0.0712], ["Si", 0.9009, 0.798, 0.0728], ["Si", 0.0003, 0.4986, 0.074], ["C", 0.1477, 0.0514, 0.0361], ["C", 0.4472, 0.1561, 0.0341], ["C", 0.347, 0.4549, 0.0378], ["C", 0.6506, 0.5495, 0.0381], ["C", 0.5537, 0.8498, 0.0355], ["C", 0.8479, 0.9441, 0.035], ["C", 0.7423, 0.2484, 0.0321], ["C", 0.0463, 0.349, 0.0368], ["C", 0.9523, 0.6436, 0.037], ["C", 0.2494, 0.7516, 0.0369], ["Si", 0.0012, 0.9888, 0.998], ["Si", 0.2931, 0.1032, 0.9988], ["Si", 0.1973, 0.4041, 0.002], ["Si", 0.4923, 0.5234, 0.004], ["Si", 0.3968, 0.8087, 0.0014], ["Si", 0.7103, 0.8699, 0.9968], ["Si", 0.58, 0.225, 0.9947], ["Si", 0.9024, 0.2877, 0.0001], ["Si", 0.8049, 0.5881, 0.0027], ["Si", 0.0988, 0.705, 0.9986], ["O", 0.1044, 0.7642, 0.499], ["O", 0.7106, 0.3731, 0.8008], ["O", 0.5747, 0.8591, 0.465], ["Ti", 0.1593, 0.1123, 0.6727], ["O", 0.3305, 0.3011, 0.7854], ["O", 0.642, 0.5491, 0.4651], ["O", 0.1201, 0.9342, 0.6667], ["N", 0.238, 0.257, 0.969], ["N", 0.0014, 0.4936, 0.5628], ["O", 0.6578, 0.4979, 0.5667], ["Ti", 0.8152, 0.7678, 0.7715], ["Ti", 0.2718, 0.1275, 0.5691], ["O", 0.8391, 0.7617, 0.5696], ["O", 0.0093, 0.174, 0.7005], ["Ti", 0.7057, 0.1982, 0.8417], ["O", 0.5046, 0.5411, 0.8069], ["Al", 0.3372, 0.9156, 0.7466], ["Al", 0.8078, 0.1105, 0.5196], ["O", 0.6841, 0.2095, 0.4857], ["O", 0.686, 0.0306, 0.5577], ["O", 0.5267, 0.2627, 0.7142], ["O", 0.2253, 0.187, 0.8692], ["Al", 0.0585, 0.8006, 0.6998], ["O", 0.8532, 0.4431, 0.9677], ["Ti", 0.5138, 0.5779, 0.5955], ["Ti", 0.2875, 0.7682, 0.5468], ["O", 0.9736, 0.6704, 0.7888], ["O", 0.3497, 0.0288, 0.7986], ["O", 0.1959, 0.821, 0.8444], ["Ti", 0.8271, 0.4158, 0.5818], ["O", 0.7774, 0.1495, 0.743], ["O", 0.1917, 0.4769, 0.6209], ["Al", 0.5008, 0.8116, 0.6516], ["O", 0.3529, 0.4194, 0.8983], ["O", 0.4116, 0.7575, 0.6012], ["Ti", 0.1914, 0.4384, 0.5589], ["O", 0.6444, 0.4946, 0.893], ["O", 0.129, 0.6291, 0.6823], ["O", 0.8439, 0.9503, 0.4675], ["Ti", 0.0347, 0.6014, 0.6188], ["O", 0.4613, 0.4741, 0.6466], ["Al", 0.9923, 0.8195, 0.5438], ["O", 0.1782, 0.8188, 0.7472], ["Ti", 0.7743, 0.8372, 0.6195], ["O", 0.2463, 0.3284, 0.6961], ["Ti", 0.5285, 0.6815, 0.7582], ["O", 0.0338, 0.4099, 0.8852], ["Al", 0.5903, 0.3583, 0.6717], ["O", 0.4222, 0.7993, 0.79], ["O", 0.9682, 0.3767, 0.7782], ["Ti", 0.1972, 0.3195, 0.9072], ["O", 0.4464, 0.6618, 0.9755], ["O", 0.6809, 0.957, 0.9535], ["Al", 0.3645, 0.2328, 0.731], ["O", 0.3419, 0.5585, 0.5546], ["O", 0.5604, 0.1735, 0.9417], ["Ti", 0.0104, 0.49, 0.8224], ["O", 0.357, 0.7511, 0.4888], ["O", 0.0744, 0.3736, 0.4647], ["O", 0.1553, 0.05, 0.4642], ["O", 0.4426, 0.8113, 0.7071], ["O", 0.4507, 0.9388, 0.8853], ["Al", 0.8445, 0.4374, 0.9022], ["Al", 0.1462, 0.7337, 0.7983], ["Al", 0.9616, 0.1038, 0.5966], ["O", 0.9165, 0.6435, 0.4666], ["O", 0.8554, 0.0244, 0.6408], ["O", 0.1946, 0.5537, 0.8085], ["O", 0.7098, 0.0249, 0.8581], ["O", 0.6047, 0.9546, 0.6419], ["O", 0.9493, 0.1462, 0.9739], ["O", 0.7284, 0.4396, 0.7022], ["Al", 0.3589, 0.1789, 0.8296], ["O", 0.9362, 0.1748, 0.4819], ["Al", 0.3573, 0.8895, 0.8404], ["O", 0.3551, 0.4526, 0.4638], ["Al", 0.8778, 0.0535, 0.7027], ["N", 0.7075, 0.6922, 0.7288], ["O", 0.9121, 0.8959, 0.7313], ["Al", 0.3475, 0.4794, 0.7886], ["N", 0.643, 0.6891, 0.6356], ["O", 0.7835, 0.2726, 0.8904], ["O", 0.4324, 0.1502, 0.5988], ["O", 0.9079, 0.7395, 0.6589], ["Al", 0.5954, 0.0131, 0.906], ["Al", 0.7703, 0.6077, 0.6758], ["O", 0.3511, 0.9555, 0.9761], ["O", 0.2812, 0.9489, 0.5481], ["Ti", 0.7997, 0.3303, 0.7498], ["Ti", 0.612, 0.1098, 0.6058], ["O", 0.2459, 0.2797, 0.5341], ["O", 0.6749, 0.278, 0.6271], ["N", 0.5224, 0.2326, 0.8551], ["N", 0.0488, 0.8457, 0.9711], ["O", 0.8639, 0.2336, 0.567], ["O", 0.541, 0.3875, 0.9745], ["O", 0.8712, 0.4978, 0.6364], ["O", 0.8514, 0.5452, 0.8527], ["N", 0.135, 0.1582, 0.6108], ["Ti", 0.2771, 0.5002, 0.6799], ["Ti", 0.5257, 0.3491, 0.905], ["O", 0.3109, 0.0699, 0.7135], ["O", 0.681, 0.7213, 0.8121], ["O", 0.7549, 0.7187, 0.9737], ["O", 0.4321, 0.1425, 0.4657], ["O", 0.114, 0.7477, 0.5839], ["Al", 0.6696, 0.545, 0.8347], ["O", 0.1485, 0.5475, 0.9748], ["O", 0.9595, 0.9966, 0.5485], ["O", 0.3791, 0.5513, 0.7334]]}, "structure_after_r2scan": {"lattice_angstrom": [[8.708, 4.354, 0.0], [-4.354, 8.708, 0.0], [0.0, 0.0, 29.678]], "sites_fractional": [["Si", 0.9977, 0.0231, 0.4434], ["Si", 0.2955, 0.0979, 0.4374], ["Si", 0.2137, 0.4084, 0.4364], ["Si", 0.5007, 0.4995, 0.4383], ["Si", 0.429, 0.8042, 0.4428], ["Si", 0.709, 0.9016, 0.4359], ["Si", 0.5838, 0.1888, 0.4443], ["Si", 0.9398, 0.2947, 0.4422], ["Si", 0.7853, 0.5937, 0.4378], ["Si", 0.0661, 0.7046, 0.4468], ["C", 0.2513, 0.2517, 0.4019], ["C", 0.3526, 0.9444, 0.405], ["C", 0.4535, 0.6527, 0.4039], ["C", 0.5509, 0.3444, 0.4055], ["C", 0.6521, 0.053, 0.4033], ["C", 0.7504, 0.7477, 0.4018], ["C", 0.8503, 0.4405, 0.407], ["C", 0.9557, 0.154, 0.4], ["C", 0.044, 0.8553, 0.4078], ["C", 0.1502, 0.5637, 0.4064], ["Si", 0.1031, 0.2007, 0.3649], ["Si", 0.1983, 0.897, 0.369], ["Si", 0.3, 0.6062, 0.3678], ["Si", 0.4026, 0.2994, 0.3666], ["Si", 0.5011, 0.9995, 0.3669], ["Si", 0.6001, 0.7005, 0.3658], ["Si", 0.7009, 0.3944, 0.3683], ["Si", 0.8015, 0.1035, 0.3665], ["Si", 0.9018, 0.8009, 0.3671], ["Si", 0.0007, 0.5011, 0.3684], ["C", 0.15, 0.05, 0.3301], ["C", 0.45, 0.15, 0.3301], ["C", 0.35, 0.45, 0.3301], ["C", 0.65, 0.55, 0.3301], ["C", 0.55, 0.85, 0.3301], ["C", 0.85, 0.95, 0.3301], ["C", 0.75, 0.25, 0.3301], ["C", 0.05, 0.35, 0.3301], ["C", 0.95, 0.65, 0.3301], ["C", 0.25, 0.75, 0.3301], ["Si", 0.0, 0.0, 0.2934], ["Si", 0.3, 0.1, 0.2934], ["Si", 0.2, 0.4, 0.2934], ["Si", 0.5, 0.5, 0.2934], ["Si", 0.4, 0.8, 0.2934], ["Si", 0.7, 0.9, 0.2934], ["Si", 0.6, 0.2, 0.2934], ["Si", 0.9, 0.3, 0.2934], ["Si", 0.8, 0.6, 0.2934], ["Si", 0.1, 0.7, 0.2934], ["C", 0.25, 0.25, 0.2567], ["C", 0.35, 0.95, 0.2567], ["C", 0.45, 0.65, 0.2567], ["C", 0.55, 0.35, 0.2567], ["C", 0.65, 0.05, 0.2567], ["C", 0.75, 0.75, 0.2567], ["C", 0.85, 0.45, 0.2567], ["C", 0.95, 0.15, 0.2567], ["C", 0.05, 0.85, 0.2567], ["C", 0.15, 0.55, 0.2567], ["Si", 0.1, 0.2, 0.2201], ["Si", 0.2, 0.9, 0.2201], ["Si", 0.3, 0.6, 0.2201], ["Si", 0.4, 0.3, 0.2201], ["Si", 0.5, 1.0, 0.2201], ["Si", 0.6, 0.7, 0.2201], ["Si", 0.7, 0.4, 0.2201], ["Si", 0.8, 0.1, 0.2201], ["Si", 0.9, 0.8, 0.2201], ["Si", 1.0, 0.5, 0.2201], ["C", 0.15, 0.05, 0.1834], ["C", 0.45, 0.15, 0.1834], ["C", 0.35, 0.45, 0.1834], ["C", 0.65, 0.55, 0.1834], ["C", 0.55, 0.85, 0.1834], ["C", 0.85, 0.95, 0.1834], ["C", 0.75, 0.25, 0.1834], ["C", 0.05, 0.35, 0.1834], ["C", 0.95, 0.65, 0.1834], ["C", 0.25, 0.75, 0.1834], ["Si", 0.0, 0.0, 0.1467], ["Si", 0.3, 0.1, 0.1467], ["Si", 0.2, 0.4, 0.1467], ["Si", 0.5, 0.5, 0.1467], ["Si", 0.4, 0.8, 0.1467], ["Si", 0.7, 0.9, 0.1467], ["Si", 0.6, 0.2, 0.1467], ["Si", 0.9, 0.3, 0.1467], ["Si", 0.8, 0.6, 0.1467], ["Si", 0.1, 0.7, 0.1467], ["C", 0.25, 0.25, 0.11], ["C", 0.35, 0.95, 0.11], ["C", 0.45, 0.65, 0.11], ["C", 0.55, 0.35, 0.11], ["C", 0.65, 0.05, 0.11], ["C", 0.75, 0.75, 0.11], ["C", 0.85, 0.45, 0.11], ["C", 0.95, 0.15, 0.11], ["C", 0.05, 0.85, 0.11], ["C", 0.15, 0.55, 0.11], ["Si", 0.0995, 0.1979, 0.0731], ["Si", 0.1989, 0.9012, 0.0726], ["Si", 0.2976, 0.604, 0.074], ["Si", 0.3992, 0.3021, 0.0734], ["Si", 0.5022, 0.0015, 0.0718], ["Si", 0.601, 0.7023, 0.0741], ["Si", 0.6986, 0.3978, 0.0734], ["Si", 0.7972, 0.0949, 0.0713], ["Si", 0.9009, 0.7977, 0.0727], ["Si", 0.0004, 0.4984, 0.0739], ["C", 0.148, 0.0513, 0.0361], ["C", 0.4481, 0.1558, 0.0341], ["C", 0.3471, 0.4543, 0.0379], ["C", 0.6506, 0.5488, 0.0381], ["C", 0.5539, 0.8495, 0.0355], ["C", 0.8482, 0.9443, 0.0351], ["C", 0.7427, 0.2486, 0.0322], ["C", 0.0465, 0.3488, 0.0368], ["C", 0.9523, 0.6429, 0.0368], ["C", 0.2494, 0.7507, 0.0369], ["Si", 0.0013, 0.9882, 0.9981], ["Si", 0.2939, 0.102, 0.9992], ["Si", 0.1972, 0.4046, 0.0021], ["Si", 0.4925, 0.5223, 0.0044], ["Si", 0.3972, 0.8073, 0.0018], ["Si", 0.7112, 0.87, 0.9973], ["Si", 0.5817, 0.2241, 0.9952], ["Si", 0.9029, 0.2866, 0.0004], ["Si", 0.8044, 0.5882, 0.0029], ["Si", 0.099, 0.7045, 0.9985], ["O", 0.1101, 0.7556, 0.4993], ["O", 0.7146, 0.3672, 0.7997], ["O", 0.5753, 0.859, 0.465], ["Ti", 0.1654, 0.1052, 0.6734], ["O", 0.3364, 0.2945, 0.785], ["O", 0.643, 0.5488, 0.4652], ["O", 0.1263, 0.9276, 0.6678], ["N", 0.2398, 0.2564, 0.9688], ["N", 0.0052, 0.4857, 0.564], ["O", 0.6642, 0.4926, 0.5687], ["Ti", 0.8207, 0.7647, 0.7733], ["Ti", 0.2801, 0.1259, 0.5702], ["O", 0.8472, 0.753, 0.5713], ["O", 0.0156, 0.1691, 0.7007], ["Ti", 0.7097, 0.1939, 0.8416], ["O", 0.5104, 0.5337, 0.8062], ["Al", 0.3442, 0.9094, 0.748], ["Al", 0.8099, 0.1039, 0.5188], ["O", 0.6828, 0.205, 0.4871], ["O", 0.6914, 0.0236, 0.5588], ["O", 0.5326, 0.2538, 0.7131], ["O", 0.2298, 0.1815, 0.8691], ["Al", 0.0648, 0.7939, 0.701], ["O", 0.8527, 0.4413, 0.9675], ["Ti", 0.5198, 0.5764, 0.5956], ["Ti", 0.2932, 0.7657, 0.5471], ["O", 0.9787, 0.6656, 0.7895], ["O", 0.356, 0.022, 0.7996], ["O", 0.2011, 0.8136, 0.8452], ["Ti", 0.8312, 0.4067, 0.5834], ["O", 0.7842, 0.1422, 0.7438], ["O", 0.1996, 0.4744, 0.6205], ["Al", 0.508, 0.8098, 0.6528], ["O", 0.3539, 0.4169, 0.8964], ["O", 0.4181, 0.7563, 0.6027], ["Ti", 0.1978, 0.4403, 0.5578], ["O", 0.6481, 0.4886, 0.8929], ["O", 0.1344, 0.6223, 0.6832], ["O", 0.8433, 0.9512, 0.4683], ["Ti", 0.0395, 0.5955, 0.6194], ["O", 0.4681, 0.4699, 0.6463], ["Al", 0.9974, 0.8114, 0.5436], ["O", 0.1852, 0.812, 0.748], ["Ti", 0.7817, 0.8318, 0.6203], ["O", 0.2533, 0.3205, 0.6952], ["Ti", 0.5345, 0.6756, 0.7587], ["O", 0.0384, 0.4062, 0.8853], ["Al", 0.5957, 0.3541, 0.6719], ["O", 0.4273, 0.791, 0.7916], ["O", 0.9736, 0.3699, 0.7793], ["Ti", 0.201, 0.3137, 0.9073], ["O", 0.4467, 0.6604, 0.9759], ["O", 0.6849, 0.9569, 0.9536], ["Al", 0.3708, 0.2263, 0.7306], ["O", 0.3521, 0.559, 0.5553], ["O", 0.5653, 0.1733, 0.9418], ["Ti", 0.0159, 0.4832, 0.8236], ["O", 0.3611, 0.7523, 0.4896], ["O", 0.0762, 0.3729, 0.4653], ["O", 0.1561, 0.0504, 0.4644], ["O", 0.4529, 0.8081, 0.7088], ["O", 0.4556, 0.9359, 0.8859], ["Al", 0.8479, 0.4325, 0.9026], ["Al", 0.1522, 0.7269, 0.799], ["Al", 0.9676, 0.0951, 0.5963], ["O", 0.9172, 0.644, 0.467], ["O", 0.8639, 0.0167, 0.6415], ["O", 0.1999, 0.5469, 0.8083], ["O", 0.7118, 0.0206, 0.8577], ["O", 0.6133, 0.9519, 0.6432], ["O", 0.9498, 0.1455, 0.9743], ["O", 0.7333, 0.4351, 0.7028], ["Al", 0.3643, 0.1738, 0.83], ["O", 0.9369, 0.1757, 0.4825], ["Al", 0.362, 0.8828, 0.8417], ["O", 0.355, 0.4533, 0.464], ["Al", 0.8855, 0.0471, 0.7037], ["N", 0.7169, 0.686, 0.7303], ["O", 0.9197, 0.8902, 0.7323], ["Al", 0.3525, 0.4729, 0.7882], ["N", 0.6495, 0.6872, 0.637], ["O", 0.7941, 0.2666, 0.8891], ["O", 0.4382, 0.1464, 0.6017], ["O", 0.9148, 0.7339, 0.6599], ["Al", 0.5993, 0.0123, 0.9066], ["Al", 0.7768, 0.6027, 0.6766], ["O", 0.3523, 0.9546, 0.9766], ["O", 0.284, 0.9473, 0.5499], ["Ti", 0.8064, 0.3233, 0.7497], ["Ti", 0.6195, 0.1057, 0.6066], ["O", 0.2538, 0.2804, 0.536], ["O", 0.6839, 0.2748, 0.6278], ["N", 0.5268, 0.2312, 0.8554], ["N", 0.0495, 0.846, 0.9715], ["O", 0.8682, 0.2249, 0.5681], ["O", 0.5404, 0.3862, 0.9746], ["O", 0.8785, 0.4923, 0.6375], ["O", 0.8547, 0.5379, 0.8523], ["N", 0.1413, 0.151, 0.6114], ["Ti", 0.2823, 0.4939, 0.6794], ["Ti", 0.5253, 0.3478, 0.9056], ["O", 0.3164, 0.0628, 0.7145], ["O", 0.6843, 0.7161, 0.8128], ["O", 0.7544, 0.7186, 0.9741], ["O", 0.4323, 0.1426, 0.4658], ["O", 0.12, 0.7392, 0.5837], ["Al", 0.6735, 0.5388, 0.8347], ["O", 0.1486, 0.5474, 0.9749], ["O", 0.9636, 0.988, 0.5486], ["O", 0.3853, 0.545, 0.7331]]}, "definitions": "The barrier for holes is the channel's valence edge less the insulator's, and that for electrons is the insulator's conduction edge less the channel's. By our own rule, the glass's valence edge passes over one filled level for every 20 anions, which in oxides usually puts it 0.2 to 0.7 eV under the highest, and with nitrogen can put it further. Its conduction edge passes over up to as many empty levels that are spread over fewer than ten atoms.", "run_times": ["r²SCAN and HSE06 on the channel's crystal in our DFT code (8 atoms): 9 s on 16 vCPUs (AMD EPYC).", "melt, quench and vibrations of the glass with PET-MAD, 6 runs (112 atoms): 2,227 to 2,305 s each on 4 vCPUs (AMD EPYC).", "r²SCAN relaxation of the glass in our DFT code, 6 runs (112 atoms): 220 to 938 s each on 16 vCPUs (AMD EPYC).", "levels of the glass in our DFT code, once with HSE06 and twice with dielectric-dependent PBE0, 6 runs (112 atoms): 280 to 652 s each on 16 vCPUs (AMD EPYC).", "melt and quench of the insulator on the channel with PET-MAD, 10 runs (240 atoms): 618 to 1,605 s each on 16 vCPUs (AMD EPYC, Intel Xeon).", "r²SCAN relaxation of the stack in our DFT code, 10 runs (240 atoms): 84 to 164 s each on 16 vCPUs (AMD EPYC, Intel Xeon)."]}